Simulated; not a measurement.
{"molecule": "SnMe3Cl", "what": "The cross section and rate for the ionisation of chlorotrimethyltin by electrons, with its polarisability, in the gas", "formula": "C3H9ClSn", "ligands": {"Me": "methyl"}, "about": "Each species is calculated as one molecule in vacuum, in its lowest form found. Molecules are chosen to fill series, and some have never been made.", "series": ["The ions of MMe3Cl, in the gas", "The ions of SnClX3, in the gas", "The ions of SnMe3X, in the gas", "The ions of SnMeₙCl, in the gas", "The ions of SnMe₄₋ₙClₙ, in the gas"], "method": {"structure": "The lowest form found of the neutral, a singlet, from starts that the learned potential OrbMol-v2 proposed. It was relaxed in ωB97X-D3(BJ), in PySCF.", "cross_section": "The binary-encounter-Bethe (BEB) model of Kim and Rudd (Phys. Rev. A 50, 3954), a formula with no fitted constant, on the binding and kinetic energies of Hartree–Fock orbitals from PySCF 2.15.1. Those are in def2-TZVP. The level with the largest share (95%) of the orbital that ωB97X-D3(BJ)'s ion lacks is moved to ωB97M-V's vertical ionisation energy, as is any that lies above that, and the others keep Hartree–Fock's energies, which are often too deep. The rates depend strongly on those levels, so they're rougher than the peak. It's the total over all the ions that a collision gives, but leaves out excitation followed by autoionisation. Orbitals of like energies are listed together. Atoms beyond Ne have that basis uncontracted, and SBKJC core potentials, after Huo and Kim (Chem. Phys. Lett. 319, 576). Ionisation from those cores is left out.", "on_G₀W₀'s_levels": "The same sum, on ωB97X-D3(BJ)'s orbitals in that basis, with their binding energies from PySCF's G₀W₀ (density-fitted, by analytic continuation), and with no level moved. Each estimates a band of the photoelectron spectrum, without spin–orbit coupling, though beyond about 20 eV a real band often breaks up into satellites. Levels that DFT puts deeper than 40 eV only keep DFT's energies, and are marked so. A level's make-up is Löwdin's, in the free atoms' orbitals.", "dipole_and_polarisability": "ωB97M-V without its VV10 term, in PySCF, with all electrons in x2c-TZVPPall and diffuse functions. The polarisability is the electronic part alone, from the dipole in small static fields."}, "checks_against_measurements": ["On 13 measured peak cross sections of main-group molecules (etchants, CO2 and halides of Si, Ga, Ge and Sn), BEB on Hartree–Fock's levels is off by a mean of 1.54 Å² (20.6%), and it misses the limits that were set beforehand (20% in values, 50% in their differences, and 85% of those with the right sign). Its mean signed error is -9.8%, and its largest is 3.71 Å². Its differences between related molecules are 38% off, and 10 of the 11 that are clearly not zero have the right sign. On those 13, BEB on G₀W₀'s levels is off by 22.7%, and misses the limits too. On 7 more (alcohols, oxides of nitrogen and C2H2), which are too few to judge, the two are off by 12.5% and 20.6%, or 16.1% and 19.5% with a rough value for SiMe4.", "The rates, and the cross sections away from the peak, aren't checked.", "On 240 measured photoelectron bands up to 20 eV, of 50 small closed-shell molecules with no metal (matched in order), G₀W₀ is off by a mean of 0.24 eV (1.6%) and at most 1.0 eV, which passes the limit of 3% that was set beforehand. On 58 measured first bands of closed shells, many with heavy atoms, G₀W₀ is off by a mean of 0.15 eV (1.3%) and at most 0.5 eV, which passes the limit of 3% that was set beforehand. Radicals' aren't checked.", "On 16 measured polarisabilities (of hydrides, halides, three metallocenes and OsO4), ωB97M-V is off by a mean of 0.31 Å³ (3.6%), which passes the limit of 6% that was set beforehand, as do its trends. It had no case like this one, so this counts as unchecked."], "vertical_ionisation_energy_eV": {"ωB97M-V": 10.0, "PBE0-D3(BJ)": 9.66, "r²SCAN-D4": 9.45, "B2GP-PLYP-D3(BJ)": 9.9, "CCSD(T)": 10.05}, "Hartree–Fock_orbitals_[binding_eV,kinetic_eV,electrons]": [[10.9, 26.0, 4, "moved to the ionisation energy"], [12.3, 22.5, 6], [15.1, 25.7, 6], [15.5, 24.3, 6], [16.7, 17.5, 2], [25.3, 32.7, 4], [25.9, 29.8, 2], [28.4, 14.1, 2], [305.4, 435.9, 6]], "BEB_cross_section_Å²": {"10 eV": 0.00121, "12 eV": 0.608, "15 eV": 2.26, "20 eV": 6.17, "30 eV": 11.4, "50 eV": 15.4, "70 eV": 16.0, "100 eV": 15.3, "200 eV": 11.7, "500 eV": 6.69, "1000 eV": 4.0}, "its_peak": {"eV": 68, "Å²": 16.0}, "BEB_rate_coefficient_for_Maxwellian_electrons_m³_per_s": {"kT = 2 eV": {"value": 3.8e-16, "with_the_methods'_highest_and_lowest_ionisation_energies": [3.7e-16, 4.9e-16]}, "kT = 3 eV": {"value": 3.2e-15, "with_the_methods'_highest_and_lowest_ionisation_energies": [3.2e-15, 3.8e-15]}, "kT = 5 eV": {"value": 2.2e-14, "with_the_methods'_highest_and_lowest_ionisation_energies": [2.2e-14, 2.4e-14]}, "kT = 10 eV": {"value": 1.1e-13, "with_the_methods'_highest_and_lowest_ionisation_energies": [1.1e-13, 1.2e-13]}}, "on_G₀W₀'s_levels": {"G₀W₀_levels_[binding_eV,kinetic_eV,electrons,make-up]": [[10.4, 26.6, 4, "47% C 2p, 40% Cl 3p"], [11.5, 22.8, 4, "57% Cl 3p, 26% C 2p"], [11.7, 23.6, 2, "66% Cl 3p"], [14.3, 26.3, 6, "59% C 2p, 38% H 1s"], [14.6, 24.5, 6, "58% C 2p, 35% H 1s"], [15.6, 18.0, 2, "41% C 2p, 30% Sn 5s"], [22.3, 33.6, 4, "52% C 2s, 39% H 1s"], [22.7, 29.9, 2, "49% C 2s, 34% H 1s"], [23.9, 14.2, 2, "83% Cl 3s"], [279.5, 435.5, 6, "99% C 1s", "DFT's"]], "BEB_cross_section_Å²": {"12 eV": 0.587, "15 eV": 2.59, "20 eV": 6.94, "30 eV": 12.7, "50 eV": 16.8, "70 eV": 17.3, "100 eV": 16.4, "200 eV": 12.5, "500 eV": 7.13, "1000 eV": 4.26}, "its_peak": {"eV": 66, "Å²": 17.3}, "BEB_rate_coefficient_for_Maxwellian_electrons_m³_per_s": {"kT = 2 eV": 4e-16, "kT = 3 eV": 3.5e-15, "kT = 5 eV": 2.4e-14, "kT = 10 eV": 1.3e-13}, "agreement": "Its first level, at 10.35 eV, is 3% above ωB97M-V's vertical ionisation energy without its spin–orbit shift. Its peak is 8% above that on Hartree–Fock's levels, and its rate at kT = 3 eV is 9% above theirs."}, "in_ωB97M-V": {"dipole_moment_D": 3.31, "mean_polarisability_Å³": 13.8}, "atoms_in_ωB97X-D3(BJ)_Å": "Sn 0.000 0.000 0.000; C -1.814 0.193 -1.081; H -2.669 0.280 -0.393; H -1.962 -0.687 -1.722; H -1.777 1.090 -1.717; C 0.502 1.719 1.135; H 0.519 2.605 0.484; H 1.497 1.592 1.584; H -0.232 1.883 1.939; C 0.144 -1.811 1.095; H -0.605 -1.837 1.901; H -0.024 -2.667 0.426; H 1.146 -1.901 1.538; Cl 1.671 -0.143 -1.643", "run_times": ["ωB97X-D3(BJ) relaxations of a neutral species, with its vibrations, and its single points in four functionals and with spin–orbit coupling, and its ions at that structure, its Hartree–Fock orbitals and its dipole in small fields, in PySCF (14 atoms): 484 s on 8 vCPUs (AMD EPYC).", "ωB97X-D3(BJ) single points of a neutral and its cation, with the neutral's Hartree–Fock orbitals and G0W0 levels, in PySCF (14 atoms): 141 s on 4 vCPUs (Intel Xeon)."]}